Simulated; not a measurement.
{"formula": "Mg2Ge3O8", "space_group": "C2/m", "property": "point defect", "of": {"defect": "interstitial Ge"}, "method": {"name": "DD-RSH-CAM supercell at one k-point, with the atoms held where r²SCAN left them after a search in PBEsol, and corrected for its size", "program": "VASP 6.6.1, with our DFT code for the band gap and the permittivities, and pydefect 0.10.1 for the correction", "known_error": "This sort of defect wasn't checked systematically, but donors' levels deeper than 0.1 eV were 0.4 eV from measured ones on average, and anion vacancies' 0.2 eV."}, "notes": ["Charges from +4 to −2 were calculated, in a supercell of 78 atoms whose images lie 9.8 Å apart. There, at one mean-value k-point, away from Γ, VASP relaxed 27 defect structures with PBEsol, and then, with r²SCAN, the best at each charge that the defect held. A relaxation stops, often at its first step in the second functional, once it is predicted to gain under 4 meV more in the first or 8 meV in the second, and that gain is counted. One that runs out of steps may have up to 50 meV left. The size correction (after Kumagai and Oba) uses a static permittivity of 7.5 to 10.8 by axis.", "Only its likeliest places were calculated, so a lower one may have been missed. Only the nearest neighbours are listed, so longer bonds may be left out.", "In our tests on nine oxides of Zn, Cd or main-group metals, DD-RSH-CAM's gap was always wider than the measured one, by 0.7 eV on average. So this gap may be too wide, and levels may lie nearer one edge or both than is given.", "The remaining notes are on the crystal's structure and ground state.", "The gap in r²SCAN is typically 20 to 30% too narrow, by our tests."], "caution": "Some of these results are doubtful; see the notes after them.", "structure": {"cell": {"a": 9.912, "b": 5.691, "c": 4.882, "beta": 102.67}, "sites": [["Mg", "4i", 0.2874, 0, 0.8953], ["Ge", "2a", 0, 0, 0], ["Ge", "4h", 0, 0.2603, 0.5], ["O", "4i", 0.0999, 0, 0.3728], ["O", "4i", 0.3946, 0, 0.5992], ["O", "8j", 0.1135, 0.2262, 0.8697]], "relaxed_in": "r²SCAN", "starting_structure": "a calculated one from the Alexandria database"}, "values": {"host_band_gap_eV": 7.21, "stable_charges": null, "transition_levels": [{"charges": "+4/+2", "above_valence_band_eV": 4.39, "below_conduction_band_eV": 2.82}, {"charges": "+2/-2", "above_valence_band_eV": null, "below_conduction_band_eV": null}]}, "ground_state": {"method": "r²SCAN", "program": "our DFT code", "energy_above_hull_meV_per_atom": 37, "magnetic_order": "none"}, "notes_on_the_results": {"notes": ["VASP then ran DD-RSH-CAM on seven of the defect's structures and on the perfect cell, with the atoms held. Those are the states that were stable in r²SCAN or might become so, and the hybrid hasn't tested any other charge. The valence-band top is the perfect cell's highest level, moved by r²SCAN's step from its k-point to the true top, and the gap of 7.2 eV is DD-RSH-CAM's by our DFT code. DD-RSH-CAM's share of exact exchange falls from 100% at short range to 30% at long range, which is the inverse of the crystal's electronic permittivity, and is half way between at 0.3 Å.", "The study in r²SCAN has these doubts. The closed shell at a charge of 0 came out unstable beside a stable open one, from whose structure it wasn't started. So a lower form or spin of it may have been missed, and its energy and levels aren't settled. The hybrid ran only on its structures, so a level beside a charge of 0 isn't settled here either.", "As the Fermi level rises through the gap, the defect's charge seems to go from +4 to +2, then −2. (+4/+2) lies 4.39 eV above the valence-band top and 2.82 eV below the conduction-band bottom. It takes more than one electron at once (negative U), and there the charge +3 lies 0.80 eV higher. (+2/−2) isn't settled, and came out 5.75 eV above the valence-band top and 1.46 eV below the conduction-band bottom. It takes more than one electron at once (negative U), and there the charge +1 lies 0.19 eV higher, 0 lies 0.52 eV higher and −1 lies 0.09 eV higher.", "Counting from the valence-band top, the study from r²SCAN's energies, in HSE06's gap of 5.3 eV, has (+4/+2) at 2.83 eV; (+2/+1) at 4.34 eV; (+1/−1) at 4.36 eV; (−1/−2) at 4.56 eV. That puts (+4/+2) 2.48 eV, (+2/+1) 0.98 eV, (+1/−1) 0.96 eV and (−1/−2) 0.75 eV below HSE06's conduction-band bottom. Not all of that study's levels are settled.", "At a charge of +2, it has 4 O at 1.88 to 2.14 Å, and one Mg atom has moved 0.9 Å away from it. At a charge of +4, it has 6 O at 1.89 Å, and 2 Mg atoms have moved 0.8 Å away from it. At a charge of −2, it has 1 O at 1.80 Å, and one O atom has moved 1.4 Å off its site.", "At a charge of −2, DD-RSH-CAM leaves a force of 1.0 eV/Å, net of any in the perfect cell, on an atom, so that state might gain up to some tenths of an eV by relaxing."]}, "run_times": {"this_property": ["Our DFT code, r²SCAN DFPT permittivity and Born charges with their ground state (13 atoms, 64 k-points, further k-points of its own for the field's response): 11 s on 16 vCPUs (AMD EPYC).", "Our DFT code, RPA@r²SCAN dielectric matrix at one q-point with its ground state (13 atoms, 6 k-points, 1,206 empty bands, 150 eV screening cutoff): 22 s on 16 vCPUs (AMD EPYC).", "Our DFT code, DD-RSH-CAM single point (13 atoms, 48 k-points): 33 s on 16 vCPUs (AMD EPYC).", "Our DFT code, DD-RSH-CAM's screened stand-in single point with band energies (13 atoms, 48 k-points, bands at 1 k-point): 42 s on 16 vCPUs (AMD EPYC).", "Our DFT code, r²SCAN single point (13 atoms, 64 k-points): 5 s on 4 vCPUs (AMD EPYC 9R45).", "Our DFT code, HSE06 single point with band energies (13 atoms, 48 k-points, bands at 1 k-point): 29 s on 16 vCPUs (AMD EPYC).", "Our DFT code, r²SCAN single point with band energies (13 atoms, 150 k-points, bands at 4 k-points): 8 s on 4 vCPUs (Intel Xeon Platinum 8488C).", "Our DFT code, r²SCAN DFPT Γ-point phonons, permittivity and Born charges with their ground state (13 atoms, 64 k-points, further k-points of its own for the field's response): 82 s on 4 vCPUs (Intel Xeon Platinum 8259CL).", "pydefect, finite-size charge corrections, 33 runs: 2 to 3 s each on 4 vCPUs (AMD EPYC), summing to 71 s.", "Its runs, timed or not, include those on the perfect crystal, and the semilocal search for the defect's structures."]}}